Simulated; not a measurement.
{"series": "the step X–H → bare X + H in a nearby bond, in a cell of charge +1 (X is the site's own atom), at the dangling bonds in a stack of SiO₂ on Ge(001)", "what_changes": "the site", "about": "These values are gathered from the members' own records, and the series may have further members that aren't given here. A pair of members is compared in the methods that have both. The methods disagree on it if two put it in opposite orders, each by more than any stated margin, and it's otherwise too close to tell if one is within that margin. Signs are counted likewise. A percentage is null where the mean size is within the margin. Agreement between methods doesn't show that they're right.", "quantities": [{"quantity": "the barrier from the start, in eV", "methods_and_checks": ["Plane-wave PAW DFT, with waves that fade out about a cutoff of 510 eV and end at 561, the one k-point (¼, ¼, ¼) and 0.01 eV of Gaussian smearing. A learned potential proposed each route, and r²SCAN and HSE06 each relaxed its ends and its elastic band, unless a member's note says otherwise. The other hybrids are single points on HSE06's path, and the other functionals on r²SCAN's. Each member has its own lowest route, so the partner atoms can differ, as well as what the series changes. A route has a start and an end. Each is this route's own local minimum, with the reactants or the products side by side, and their lowest form can lie well under it. Against 10 measured activation energies of H₂'s reaction with dangling bonds and of the H's loss, with zero-point terms, HSE06 was 0.35 eV off on average (16% of their size). That missed our marks, but beat predicting no change between like cases. The others' mean misses were: HISS 0.36 eV (17%), r²SCAN 0.39 eV (18%). At the Si and Ge of a channel, its barriers counted from H₂ in the gas were on average 0.33 eV too low (21%), and its energies to free an H atom 0.48 eV too high (18%). Some of the measured barriers count from H₂ dissolved in the oxide, which could move that first error by 0.1 eV (6%) either way. Those are all in Si, SiGe, SiC or SiO₂, and no other material's, passivant's or step's energy was checked. "], "members": [{"member": "a dangling bond on Ge, backed by three Ge, at H99, 1.1 Å into the Ge from interface 2, Ge(001) under SiO₂", "note": "The hybrids' values are single points on r²SCAN's path. In r²SCAN another route's end, with the products placed otherwise, lies 0.15 eV under this one's, so the barrier from there is that much higher. In HSE06, HISS and r²SCAN throughout the step a carrier stays in the stack's own bands, or on atoms further from the site, so the reacting atoms have another charge than the cell's, and the energies have no correction.", "HSE06": 1.96, "HISS": 2.26, "r²SCAN": 1.89}, {"member": "a dangling bond on Ge, backed by two Ge and one O, at H98, 0.6 Å into the Ge from interface 1, Ge(001) under SiO₂", "note": "The hybrids' values are single points on r²SCAN's path. In HSE06, HISS and r²SCAN throughout the step a carrier stays in the stack's own bands, or on atoms further from the site, so the reacting atoms have another charge than the cell's, and the energies have no correction.", "HSE06": 1.88, "HISS": 2.14, "r²SCAN": 1.79}], "agreement": {"margin": 0.05, "all methods": {"on_each_member's_sign": {"agree": 2, "disagree": 0}, "on_each_pair's_order": {"agree": 1, "disagree": 0}}, "HISS against HSE06": {"on_each_member's_sign": {"agree": 2, "disagree": 0}, "on_each_pair's_order": {"agree": 1, "disagree": 0}, "mean_difference": 0.28, "mean_absolute_difference_as_percent_of_the_mean_size": 14.6, "mean_absolute_difference_in_changes_between_members_as_percent_of_their_mean_size": 50.0}, "r²SCAN against HSE06": {"on_each_member's_sign": {"agree": 2, "disagree": 0}, "on_each_pair's_order": {"agree": 1, "disagree": 0}, "mean_difference": -0.08, "mean_absolute_difference_as_percent_of_the_mean_size": 4.2, "mean_absolute_difference_in_changes_between_members_as_percent_of_their_mean_size": 25.0}}}, {"quantity": "the reverse barrier, in eV", "methods_and_checks": ["Plane-wave PAW DFT, with waves that fade out about a cutoff of 510 eV and end at 561, the one k-point (¼, ¼, ¼) and 0.01 eV of Gaussian smearing. A learned potential proposed each route, and r²SCAN and HSE06 each relaxed its ends and its elastic band, unless a member's note says otherwise. The other hybrids are single points on HSE06's path, and the other functionals on r²SCAN's. Each member has its own lowest route, so the partner atoms can differ, as well as what the series changes. A route has a start and an end. Each is this route's own local minimum, with the reactants or the products side by side, and their lowest form can lie well under it. Against 10 measured activation energies of H₂'s reaction with dangling bonds and of the H's loss, with zero-point terms, HSE06 was 0.35 eV off on average (16% of their size). That missed our marks, but beat predicting no change between like cases. The others' mean misses were: HISS 0.36 eV (17%), r²SCAN 0.39 eV (18%). At the Si and Ge of a channel, its barriers counted from H₂ in the gas were on average 0.33 eV too low (21%), and its energies to free an H atom 0.48 eV too high (18%). Some of the measured barriers count from H₂ dissolved in the oxide, which could move that first error by 0.1 eV (6%) either way. Those are all in Si, SiGe, SiC or SiO₂, and no other material's, passivant's or step's energy was checked. "], "members": [{"member": "a dangling bond on Ge, backed by three Ge, at H99, 1.1 Å into the Ge from interface 2, Ge(001) under SiO₂", "note": "The hybrids' values are single points on r²SCAN's path. In r²SCAN another route's end, with the products placed otherwise, lies 0.15 eV under this one's, so the barrier from there is that much higher. In HSE06, HISS and r²SCAN throughout the step a carrier stays in the stack's own bands, or on atoms further from the site, so the reacting atoms have another charge than the cell's, and the energies have no correction.", "HSE06": 0.57, "HISS": 0.68, "r²SCAN": 0.56}, {"member": "a dangling bond on Ge, backed by two Ge and one O, at H98, 0.6 Å into the Ge from interface 1, Ge(001) under SiO₂", "note": "The hybrids' values are single points on r²SCAN's path. In HSE06, HISS and r²SCAN throughout the step a carrier stays in the stack's own bands, or on atoms further from the site, so the reacting atoms have another charge than the cell's, and the energies have no correction.", "HSE06": 0.58, "HISS": 0.61, "r²SCAN": 0.56}, {"member": "a dangling bond on Si, backed by two O and one Ge, at H101, 1.1 Å into the amorphous SiO₂ from interface 2, Ge(001) under SiO₂", "note": "In HSE06 the path from the end has to climb at least 0.85 eV out of a well past the top, which is more than its barrier. So no rate is given that way. In HSE06 the path passes a well of at least 0.85 eV, so it is more than one step, and only one of its tops was climbed. In r²SCAN the path from the end has to climb at least 0.84 eV out of a well past the top, which is more than its barrier. So no rate is given that way. In r²SCAN the path passes a well of at least 0.84 eV, so it is more than one step, and only one of its tops was climbed.", "HSE06": 0.29, "HISS": 0.34, "r²SCAN": 0.26}], "agreement": {"margin": 0.05, "all methods": {"on_each_member's_sign": {"agree": 3, "disagree": 0}, "on_each_pair's_order": {"agree": 2, "disagree": 0, "too_close_to_tell": 1}}, "HISS against HSE06": {"on_each_member's_sign": {"agree": 3, "disagree": 0}, "on_each_pair's_order": {"agree": 2, "disagree": 0, "too_close_to_tell": 1}, "mean_difference": 0.0633, "mean_absolute_difference_as_percent_of_the_mean_size": 13.2, "mean_absolute_difference_in_changes_between_members_as_percent_of_their_mean_size": 27.6}, "r²SCAN against HSE06": {"on_each_member's_sign": {"agree": 3, "disagree": 0}, "on_each_pair's_order": {"agree": 2, "disagree": 0, "too_close_to_tell": 1}, "mean_difference": -0.02, "mean_absolute_difference_as_percent_of_the_mean_size": 4.2, "mean_absolute_difference_in_changes_between_members_as_percent_of_their_mean_size": 6.9}}}, {"quantity": "the reaction energy, in eV", "methods_and_checks": ["Plane-wave PAW DFT, with waves that fade out about a cutoff of 510 eV and end at 561, the one k-point (¼, ¼, ¼) and 0.01 eV of Gaussian smearing. A learned potential proposed each route, and r²SCAN and HSE06 each relaxed its ends and its elastic band, unless a member's note says otherwise. The other hybrids are single points on HSE06's path, and the other functionals on r²SCAN's. Each member has its own lowest route, so the partner atoms can differ, as well as what the series changes. A route has a start and an end. Each is this route's own local minimum, with the reactants or the products side by side, and their lowest form can lie well under it. Against 10 measured activation energies of H₂'s reaction with dangling bonds and of the H's loss, with zero-point terms, HSE06 was 0.35 eV off on average (16% of their size). That missed our marks, but beat predicting no change between like cases. The others' mean misses were: HISS 0.36 eV (17%), r²SCAN 0.39 eV (18%). At the Si and Ge of a channel, its barriers counted from H₂ in the gas were on average 0.33 eV too low (21%), and its energies to free an H atom 0.48 eV too high (18%). Some of the measured barriers count from H₂ dissolved in the oxide, which could move that first error by 0.1 eV (6%) either way. Those are all in Si, SiGe, SiC or SiO₂, and no other material's, passivant's or step's energy was checked. "], "members": [{"member": "a dangling bond on Ge, backed by three Ge, at H99, 1.1 Å into the Ge from interface 2, Ge(001) under SiO₂", "note": "The hybrids' values are single points on r²SCAN's path. In r²SCAN another route's end, with the products placed otherwise, lies 0.15 eV under this one's, so the barrier from there is that much higher. In HSE06, HISS and r²SCAN throughout the step a carrier stays in the stack's own bands, or on atoms further from the site, so the reacting atoms have another charge than the cell's, and the energies have no correction.", "HSE06": 1.39, "HISS": 1.59, "r²SCAN": 1.32}, {"member": "a dangling bond on Ge, backed by two Ge and one O, at H98, 0.6 Å into the Ge from interface 1, Ge(001) under SiO₂", "note": "The hybrids' values are single points on r²SCAN's path. In HSE06, HISS and r²SCAN throughout the step a carrier stays in the stack's own bands, or on atoms further from the site, so the reacting atoms have another charge than the cell's, and the energies have no correction.", "HSE06": 1.3, "HISS": 1.53, "r²SCAN": 1.23}], "agreement": {"margin": 0.05, "all methods": {"on_each_member's_sign": {"agree": 2, "disagree": 0}, "on_each_pair's_order": {"agree": 1, "disagree": 0}}, "HISS against HSE06": {"on_each_member's_sign": {"agree": 2, "disagree": 0}, "on_each_pair's_order": {"agree": 1, "disagree": 0}, "mean_difference": 0.215, "mean_absolute_difference_as_percent_of_the_mean_size": 16.0, "mean_absolute_difference_in_changes_between_members_as_percent_of_their_mean_size": 33.3}, "r²SCAN against HSE06": {"on_each_member's_sign": {"agree": 2, "disagree": 0}, "on_each_pair's_order": {"agree": 1, "disagree": 0}, "mean_difference": -0.07, "mean_absolute_difference_as_percent_of_the_mean_size": 5.2, "mean_absolute_difference_in_changes_between_members_as_percent_of_their_mean_size": 0.0}}}]}